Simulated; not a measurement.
{"formula": "Sr2NiTeO6", "space_group": "I4/m", "property": "electric field gradients and quadrupole couplings", "method": {"name": "r²SCAN+U (U = 2.4 eV on Ni)", "program": "our DFT code", "known_error": "In our tests on 74 crystals, none a known magnet or with a U, 83 quadrupole couplings lay typically 10% from the measured ones, but small ones can be far off, and in four salts with nearly degenerate d orbitals Fe's Mössbauer splittings were mostly 1.6 to 3 times too large."}, "notes": ["The gradients are for atoms at rest. Vzz is the tensor's principal value of largest size. A coupling is the size of eQVzz/h, for the isotope's tabulated quadrupole moment Q (Stone, IAEA, INDC(NDS)-0833, 2021). A site's number counts its element's sites in the structure's order.", "Spin–orbit coupling is left out, which can move the gradients at and beside Te. In our tests it moved some heavy elements' by next to nothing, and Bi's in Bi₂Se₃ by over half.", "The gradient at Ni is less sure than the known error says. In our repeats of gradients over 0.3 × 10²¹ V/m² that passed our other checks, our DFT code's and VASP's sizes differed by over a quarter at 17 of 48 sites of Ni and 12 of 44 of Ir, against 4% of all others.", "The gradients are those of the magnetic state, whose order, uneven filling of the orbitals or slight distortion can give a site a gradient or an asymmetry that the structure's symmetry forbids. Where it makes a site's atoms differ, the largest is given. An NQR line leaves out the hyperfine field of that order, which would split it.", "The remaining notes are on the crystal's structure and ground state.", "In our tests on oxides of divalent Mn or Ni, the gap in r²SCAN with a U was mostly too narrow, by up to 1.8 eV.", "r²SCAN+U can choose the wrong magnetic order, or give one to a crystal that really has none."], "structure": {"cell": {"a": 5.559, "c": 8.035}, "sites": [["Sr", "4d", 0, 0.5, 0.25], ["Ni", "2a", 0, 0, 0], ["Te", "2b", 0, 0, 0.5], ["O", "4e", 0, 0, 0.2603], ["O", "8h", 0.2179, 0.3005, 0]], "relaxed_in": "r²SCAN+U (U = 2.4 eV on Ni)", "starting_structure": "a calculated one from the Materials Project"}, "values": {"sites": {"Sr": {"Vzz_1e21_V_per_m2": -4.26, "asymmetry": 0.0, "isotope": "87Sr", "quadrupole_coupling_size_MHz": 31.4, "highest_NQR_line_MHz": 5.24}, "Ni": {"Vzz_1e21_V_per_m2": 1.4, "asymmetry": 0.0, "isotope": "61Ni", "quadrupole_coupling_size_MHz": 5.5, "highest_NQR_line_MHz": 2.75}, "Te": {"Vzz_1e21_V_per_m2": 1.06, "asymmetry": 0.0}, "O1": {"Vzz_1e21_V_per_m2": 12.1, "asymmetry": 0.0, "Vzz_axis": "along c (along its bonds to Ni and Te)", "isotope": "17O", "quadrupole_coupling_size_MHz": 7.49, "highest_NQR_line_MHz": 2.25}, "O2": {"Vzz_1e21_V_per_m2": 12.2, "asymmetry": 0.0, "Vzz_axis": "at right angles to c (towards a neighbouring Te)", "isotope": "17O", "quadrupole_coupling_size_MHz": 7.53, "highest_NQR_line_MHz": 2.26}}}, "ground_state": {"method": "r²SCAN+U", "program": "our DFT code", "energy_above_hull_meV_per_atom": 0, "magnetic_order": "antiferromagnetic"}, "notes_on_the_results": {"notes": ["By Löwdin's projections, O1's p orbital along the axis of Vzz holds 1.51 electrons, and the two across it 1.80 each on average; O2's p orbital along the axis of Vzz holds 1.51 electrons, and the two across it 1.79 each on average. These counts move charge from anions to cations, so they compare only between sites with like neighbours, and to about 0.03 electron. In our tests such counts followed large changes of a gradient, but not always those of about 10%."]}, "run_times": {"this_property": ["Our DFT code, r²SCAN+U single point with electric field gradients (20 atoms, 150 k-points, spin-polarised): 20 s on 16 vCPUs (AMD EPYC).", "Our DFT code, r²SCAN+U single point (20 atoms, 150 k-points, spin-polarised): 31 s on 16 vCPUs (AMD EPYC).", "Together these used 14 vCPU-minutes."]}}